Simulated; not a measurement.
{"formula": "Rb2TaSBr5", "space_group": "I4mm", "property": "band gap under pressure", "method": {"name": "r²SCAN+rVV10, from cells of slightly less and more volume with the shape and atoms relaxed, at 0 K", "program": "dft", "known_error": "In our tests of r²SCAN on nine mostly stiff crystals without moments, the gap's dE/d ln V was on average 1.0 eV from the measured one and its dE/dP 7 meV per GPa, though a soft crystal's error per GPa can be many times that."}, "notes": ["The slopes leave out spin–orbit coupling, which can change them.", "The remaining notes are on the crystal's structure and ground state.", "The gap of a halide in r²SCAN+rVV10 is typically 25 to 35% too narrow, by our tests."], "structure": {"cell": {"a": 7.276, "c": 10.593}, "sites": [["Rb", "4b", 0, 0.5, 0], ["Ta", "2a", 0, 0, 0.2237], ["S", "2a", 0, 0, 0.0166], ["Br", "2a", 0, 0, 0.4861], ["Br", "8c", 0.2468, 0.2468, 0.2515]], "relaxed_in": "r²SCAN+rVV10", "starting_structure": "a calculated one from the Alexandria database"}, "values": {"gap_slope_with_pressure_meV_per_GPa": -84.9, "gap_slope_with_log_volume_eV": 1.49, "least_direct_gap_slope_with_log_volume_eV": 1.6, "hydrostatic_bulk_modulus_GPa": 17.5}, "ground_state": {"method": "r²SCAN+rVV10", "program": "dft", "energy_above_hull_meV_per_atom": 0, "band_gap_eV": 1.94, "band_gap_with_spin_orbit_eV": 1.85, "magnetic_order": "none"}, "notes_on_the_results": {"notes": ["With 2% less and more volume (steps of 0.02 in ln V), and the shape and atoms relaxed, the pressure changes by +0.37 and −0.33 GPa, which is a bulk modulus of 17.5 GPa. Each 1% of volume changes a by 0.29% and c by 0.43%.", "The r²SCAN+rVV10 gap changes by −30 meV when squeezed and by +29 meV when stretched, so dE/d ln V is 1.49 eV and dE/dP is −84.9 meV per GPa.", "The least direct gap changes by −33 meV when squeezed and by +32 meV when stretched, so its dE/d ln V is 1.60 eV and its dE/dP is −91.6 meV per GPa."]}, "run_times": {"this_property": ["r²SCAN+rVV10 relaxation in a fixed cell, 7 runs (9 atoms, 5×5×5 k-mesh): from 6 s (2 steps) to 19 s (3 steps) on 16 vCPUs (Intel Xeon), summing to 79 s.", "r²SCAN+rVV10 single point with band energies, 3 runs (9 atoms, 75 k-points, bands at 33 k-points): 17 s each on 4 vCPUs (Intel Xeon), summing to 51 s.", "Together these used 24 vCPU-minutes."]}}